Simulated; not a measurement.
{"formula": "Ca8Bi5P", "space_group": "I-4", "property": "orbital make-up of the electronic states", "method": {"name": "r²SCAN+rVV10, with Löwdin's projections of the states", "program": "our DFT code", "known_error": "In our tests on 61 crystals, our DFT code and VASP agreed within 0.05 eV on a centre and 1 point on a share nine times in ten, but another choice of orbitals often changes a share by 10 to 60% of itself, and typically moves a centre by 0.1 eV, or by 0.3 for an early metal's d and 0.7 for a metal's p."}, "notes": ["Our DFT code projects the states on free atoms' orbitals, made orthogonal by Löwdin's method, and our own script averages over energy, so counts and shares are approximate.", "A shell's centre is the mean energy of the middle 80% of its filled states, over all its element's atoms, and its marks are the means around their 10% and 90% points. Its count includes its share of the bonds, so a formally empty shell has one too.", "Energies are from the Fermi level, and states are counted down to −17 eV. A shell may have gaps between its marks, so its centre is a mean and needn't be a level. Weight in a distant band can pull a mark far out, and the centre too.", "Densities of states are of both spins, and are converged to about 5%, except beside narrow peaks and in dips. Those at the Fermi level are averaged over about 0.1 eV, so beside a steep edge they take in its tail.", "The rest of the states lies in shells that aren't named, such as most elements' outer s, or in no orbital, as between the atoms. Most metals' empty p shells aren't projected on, so their neighbours' counts and shares take in part of that weight.", "The empty d shell of Ca is projected on for the shares, and not for the counts.", "The d shell of Ca is wide enough to take in part of the neighbours' states, so its weight at the Fermi level can be too high.", "These states are calculated without spin–orbit coupling, which would split Bi 6p."], "caution": "The crystal's structure or ground state is in some doubt; see the notes after the results.", "structure": {"cell": {"a": 9.409, "c": 9.526}, "sites": [["Ca", "8g", 0.0694, 0.197, 0.3023], ["Ca", "8g", 0.074, 0.3307, 0.9612], ["Bi", "2a", 0, 0, 0], ["Bi", "8g", 0.1216, 0.2521, 0.6316], ["P", "2c", 0, 0.5, 0.25]], "relaxed_in": "r²SCAN+rVV10", "starting_structure": "a calculated one from the Alexandria database"}, "values": {"filled_shells": {"Bi 6s": {"electrons_per_atom": 1.8, "centre_eV": -10.05, "lower_mark_eV": -10.4, "upper_mark_eV": -9.2}, "Bi 6p": {"electrons_per_atom": 4.7, "centre_eV": -1.42, "lower_mark_eV": -2.8, "upper_mark_eV": -0.3}, "P 3p": {"electrons_per_atom": 4.9, "centre_eV": -1.55, "lower_mark_eV": -2.7, "upper_mark_eV": -0.7}}, "states_at_the_fermi_level_per_eV_per_atom": 0.6, "mean_states_per_eV_per_atom_in_ranges_from_the_fermi_level": {"−1.5 to 0 eV": 0.84, "−0.3 to 0 eV": 0.59, "0 to 0.3 eV": 0.4, "0 to 1.5 eV": 0.096}, "shares_at_the_fermi_level_percent": {"Bi 6p": 68, "Ca 3d": 26, "P 3p": 3, "the rest": 3}, "states_at_the_fermi_level_per_eV_per_atom_of_its_element": {"Ca 3d": 0.27, "Bi 6s": 0.006, "Bi 6p": 1.14, "P 3p": 0.24}}, "ground_state": {"method": "r²SCAN+rVV10", "program": "our DFT code", "energy_above_hull_meV_per_atom": 35, "magnetic_order": "none"}, "notes_on_the_results": {"notes": ["Within 1.5 eV of the Fermi level the density of states, per eV and atom and averaged over about 0.1 eV, is highest (1.17) at the lower end of that range. Within 1.5 eV of the Fermi level it is lowest (0.000) at +1.30 eV.", "The remaining notes are on the crystal's structure and ground state.", "The ground state's Fermi level lies about 0.7 eV below a gap of about 1.2 eV, with 2 holes between them for every 14 atoms.", "Spin–orbit coupling takes the ground state's density of states at the Fermi level from 0.60 to 0.35 per eV per atom. So large a change may come from a sharp peak, and is then unreliable."]}, "run_times": {"this_property": ["Our DFT code, r²SCAN+rVV10 single point with density of states, 2 runs (14 atoms, 6×6×6 k-mesh, 10×10×10 k-mesh for the density of states): 92 to 99 s each on 16 vCPUs (AMD EPYC).", "Of these, the runs added for the analysis of the shells (methods run: r²SCAN+rVV10) used 25 vCPU-minutes.", "Of these, the runs added for the analysis of the Fermi level (methods run: r²SCAN+rVV10) used 26 vCPU-minutes.", "A calculation may also rest on runs that weren't added for it."]}}